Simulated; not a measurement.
{"subject": "Diffusion of one Rh adatom on Al(110)", "series": ["Adatoms on Al(110), in which the adatom changes", "Rh adatoms on metals' fcc (110) faces, in which the substrate's metal changes"], "substrate": "The cell has Al₈₄ and one adatom, in 11.28 × 11.97 Å at 90°, and is 24.0 Å high. It was cut from the fcc crystal (a = 3.990 Å in r²SCAN+rVV10), with close-packed rows along x, and its lowest 36 atoms are held. The clean slab was relaxed in each semilocal method, also from one random shake, which found nothing lower by over 0.02 eV. No other reconstruction was tried, whatever the real face does.", "method": {"r²SCAN+rVV10": "Plane-wave PAW in the DFT code, with a cutoff of 450 eV (the middle of a smooth one), 3 × 3 k-points centred on Γ, Gaussian smearing of 0.15 eV extrapolated to zero, and a dipole correction. Sites and saddles were run without spin, unless a test of each found a lower magnetic state. Each site and saddle is converged to 0.03 eV/Å on DFT's own forces, and each saddle's DFT curvature along its path is negative or nearly zero, unless a doubt says otherwise. Forces had an SCF tolerance of 1e-6 eV an atom, which is looser than the default. Each energy had the default, and the program's search for lower electronic states.", "PBEsol": "Converged in the same way at its own lattice constant (+0.6%), with a cutoff of 420 eV. r²SCAN+rVV10's points didn't give its barriers, so it had a search of its own, from those paths.", "RPBE": "Converged in the same way at its own lattice constant (+1.9%), with a cutoff of 420 eV. Its points began at r²SCAN+rVV10's, and it had no search of its own for other sites or paths.", "search": "The learned potential PET-MAD-S v1.6.0, corrected to this case's 22 r²SCAN+rVV10 points, proposed the structures. From 7 unlike places it found 3 sites and traced 4 paths between sites, and 6 exchanges with one surface atom, of which DFT followed the lowest if it came within about 0.6 eV of the hops. Every energy here is DFT's, but which sites a saddle joins, and the stability of each point in other directions, rest on that corrected potential.", "left_out": "The energies have no zero-point or thermal part, and no spin–orbit coupling. The cell is neutral, and the surface has no defects but those named."}, "known_errors": ["Against 87 measured barriers on flat faces, mostly of metals, r²SCAN+rVV10's median error is 26% (0.08 eV), more often too high than too low, which misses our mark of 20%. Between cases that share an adatom or a substrate and differ by over 0.1 eV, it has the right order in 169 of 186 pairs, with a mean error of 47% of the mean difference. The measurements have errors too, and those of different laboratories sometimes differ severalfold. On the 67 that all three have, the median errors are 25% in r²SCAN+rVV10, 26% in PBEsol and 19% in RPBE.", "Against 26 measured adsorption energies of metal atoms, nearly all on metals, r²SCAN+rVV10's median error is 26% (0.53 eV; always guessing the measured median gives 15%), and it binds too strongly in 21. That misses our mark of 10%.", "A harder search from other starts, begun on another potential, was made for 24 random cases of this sort. It changed none of 31 barriers by over 0.03 eV, and 2 more had a value in only one of the searches. Rearranged structures are only met by chance, and it met one over 0.1 eV below the usual search's lowest in 1 of those cases. In one its lowest site was 1.6 eV (20%) higher.", "In 15 random cases on flat metals, two more layers with a finer k-mesh and more vacuum changed barriers by a mean of 0.01 eV (2% of their mean size) and at most 0.03 eV, and adsorption energies by a mean of 0.04 eV (1% or less of their mean size) and at most 0.14 eV. In 1 case the larger cell gave no barrier. In one more the two cells' lowest sites were unlike structures, 2.8 eV apart.", "In 11 random cases on flat metals, a wider cell changed barriers by a mean of 0.01 eV (3% of their mean size) and at most 0.07 eV, and adsorption energies by a mean of 0.04 eV (1% of their mean size) and at most 0.11 eV. In one more the two cells' lowest sites were unlike structures, 1.1 eV apart."], "meanings": "An adsorption energy is from the clean slab and the free atom, and is negative where the atom binds. A barrier for hopping is the highest saddle on the lowest route that was found from the adatom's lowest site to a copy of it, less that site's energy. A structure counts as rearranged, and not as a site, if an atom of the slab has left its place, or if the adatom lies over 2 Å below where it would touch the slab from above (by covalent radii). In an exchange the adatom takes a surface atom's place, and that atom becomes the adatom. Its barrier also counts from the lowest site.", "doubts": ["Some of these results are doubtful; see the notes after them."], "energies_eV": {"barrier for hopping, in the easiest direction": {"r²SCAN+rVV10": 0.75, "PBEsol": 0.742, "RPBE": 0.687}, "barrier for hopping, in any other direction": {"r²SCAN+rVV10": 1.834, "PBEsol": 1.774, "RPBE": 1.426}, "barrier for exchange with a surface atom": {"r²SCAN+rVV10": 0.471, "PBEsol": 0.421, "RPBE": 0.423}, "adsorption energy": {"r²SCAN+rVV10": -6.96, "PBEsol": -7.849, "RPBE": -6.365}, "adsorption energy in the rearranged structure": {"r²SCAN+rVV10": -7.585}}, "agreement_between_methods": ["The barrier for hopping spans 0.063 eV among these 3 methods, or 9% of their mean size.", "The adsorption energy spans 1.484 eV among these 3 methods, or 21% of their mean size.", "Of the easiest hop and exchange, exchange is lower in r²SCAN+rVV10, PBEsol and RPBE.", "They agree on the sign of each energy that more than one of them gives."], "rates_per_second": {"about": "At 25, 100, 250 and 400 °C, for crossing one copy of that saddle from the site that its barrier counts from, by transition-state theory with no tunnelling or recrossing. Every method takes r²SCAN+rVV10's prefactors, which treat the adatom alone, on a held slab, as a quantum harmonic oscillator. The prefactors haven't been checked against measurements, and an error of 0.1 eV in a barrier changes a rate 49-fold at 25 °C and 5.6-fold at 400 °C.", "hopping, in the easiest direction": {"prefactor": "3.7e12, 3.6e12, 3.6e12, 3.6e12 (from vibrations of 3.5, 4.7 and 5.2 THz at the site, and 4.8 and 5.0 THz across the saddle)", "r²SCAN+rVV10": "7.7e-1, 2.7e2, 2.2e5, 8.8e6", "PBEsol": "1.0e0, 3.5e2, 2.6e5, 1.0e7", "RPBE": "8.9e0, 1.9e3, 8.7e5, 2.6e7", "fastest_over_slowest": "12, 7.1, 4, 3"}, "hopping, in any other direction": {"prefactor": "3.7e12, 3.6e12, 3.6e12, 3.6e12 (assumed to be that for hopping in the easiest direction, so these rates may be tenfold off or more)", "r²SCAN+rVV10": "3.7e-19, 6.2e-13, 7.8e-6, 6.7e-2", "PBEsol": "3.8e-18, 4.0e-12, 2.9e-5, 1.9e-1", "RPBE": "2.9e-12, 2.0e-7, 6.6e-2, 7.6e1", "fastest_over_slowest": "7.9e6, 3.2e5, 8.5e3, 1.1e3"}, "exchange with a surface atom": {"prefactor": "3.7e12, 3.6e12, 3.6e12, 3.6e12 (assumed to be that for hopping in the easiest direction, so these rates may be tenfold off or more)", "r²SCAN+rVV10": "4.0e4, 1.6e6, 1.1e8, 1.1e9", "PBEsol": "2.8e5, 7.5e6, 3.2e8, 2.5e9", "RPBE": "2.6e5, 7.0e6, 3.0e8, 2.5e9", "fastest_over_slowest": "7, 4.7, 3, 2.4"}}, "routes_in_r²SCAN+rVV10": {"barrier for hopping, in the easiest direction": "The route runs along the close-packed rows. On the corrected potential the route has 3 moves, of 1.9, 0.5 and 0.5 Å, and advances by (2.8, 0.0) Å.", "barrier for hopping, in any other direction": "The route runs across the close-packed rows. On the corrected potential the route has 1 move, of 4.0 Å, and advances by (0.0, 4.0) Å.", "barrier for exchange with a surface atom": "On the corrected potential the Al atom that is pushed out ends 4.3 Å from where the adatom was, across the close-packed rows."}, "sites_and_saddles_in_r²SCAN+rVV10": {"lowest site": {"place": "0.5 Å from a hollow of the trough", "nearest_neighbours_A": "1 Al at 2.31, 2 Al at 2.44, 2 Al at 2.56, 1 Al at 2.74", "height_over_the_clean_slab's_outermost_atom_A": 0.61, "most_displaced_atom_of_the_slab": "Al, by 0.36 Å", "adatom's_Bader_charge_e": -3.12, "adatom's_Hirshfeld_moment_muB": 0.0, "change_in_the_work_function_eV": 0.08, "atoms_around_the_adatom_A": "Rh 0.00 0.00 0.00; Al 0.52 0.00 -2.25; Al -1.01 -2.17 -0.48; Al -1.01 2.17 -0.48; Al 1.84 -1.70 -0.52; Al 1.84 1.70 -0.52; Al -2.22 0.00 -1.60; Al 3.39 0.00 -2.07; Al -0.97 -2.04 -3.38; Al -0.97 2.04 -3.38"}, "saddle of the hop in the easiest direction": {"energy_over_the_lowest_site_eV": 0.75, "place": "a long bridge, in the trough", "nearest_neighbours_A": "2 Al at 2.37, 2 Al at 2.38", "height_over_the_clean_slab's_outermost_atom_A": 0.54, "most_displaced_atom_of_the_slab": "Al, by 0.34 Å", "adatom's_Bader_charge_e": -2.54, "adatom's_Hirshfeld_moment_muB": 0.0, "change_in_the_work_function_eV": 0.04, "adatom's_rough_share_of_the_motion_along_the_path": 0.63, "atoms_around_the_adatom_A": "Rh 0.00 0.00 0.00; Al 0.00 -2.32 -0.48; Al 0.00 2.32 -0.49; Al 1.43 0.01 -1.90; Al -1.43 0.01 -1.90; Al 2.79 -1.97 -0.50; Al -2.79 -1.97 -0.51; Al -2.79 1.99 -0.51; Al 2.79 1.99 -0.50; Al 0.00 -2.05 -3.35; Al 0.00 2.07 -3.35"}, "saddle of the hop in another direction": {"energy_over_the_lowest_site_eV": 1.834, "nearest_neighbours_A": "2 Al at 2.28, 2 Al at 2.47", "height_over_the_clean_slab's_outermost_atom_A": 1.35, "most_displaced_atom_of_the_slab": "Al, by 0.88 Å", "adatom's_Hirshfeld_moment_muB": 0.0, "change_in_the_work_function_eV": -0.03, "adatom's_rough_share_of_the_motion_along_the_path": 0.41, "atoms_around_the_adatom_A": "Rh 0.00 0.00 0.00; Al 1.97 0.00 -1.14; Al -1.97 0.00 -1.14; Al 0.00 1.69 -1.81; Al 0.00 -1.69 -1.81; Al -1.37 0.00 -3.97; Al 1.37 0.00 -3.97"}, "saddle of the exchange": {"energy_over_the_lowest_site_eV": 0.471, "nearest_neighbours_A": "1 Al at 2.31, 1 Al at 2.44, 1 Al at 2.45, 1 Al at 2.49, 1 Al at 2.57", "height_over_the_clean_slab's_outermost_atom_A": 0.24, "most_displaced_atom_of_the_slab": "Al, by 1.05 Å, with its neighbours 1 Rh at 2.44, 1 Al at 2.64 Å", "adatom's_Bader_charge_e": -2.86, "adatom's_Hirshfeld_moment_muB": 0.0, "change_in_the_work_function_eV": 0.11, "adatom's_rough_share_of_the_motion_along_the_path": 0.41, "atoms_around_the_adatom_A": "Rh 0.00 0.00 0.00; Al -1.18 0.64 -1.89; Al 0.51 -2.37 0.23; Al 1.84 0.53 -1.53; Al 0.40 2.46 -0.17; Al -2.19 -1.31 -0.28; Al 0.37 -1.48 -2.84; Al -2.43 2.41 -0.21; Al 3.16 -1.53 -0.21; Al -1.09 -3.51 -1.65; Al 0.39 2.62 -3.04; Al 3.26 2.56 -0.21"}, "end of the exchange": {"nearest_neighbours_A": "1 Al at 2.46, 1 Al at 2.53, 1 Al at 2.56, 1 Al at 2.58, 1 Al at 2.59, 1 Al at 2.61, 2 Al at 2.72", "height_over_the_clean_slab's_outermost_atom_A": -0.38, "most_displaced_atom_of_the_slab": "Al, by 2.44 Å, with its neighbours 1 Rh at 2.56, 1 Al at 2.64, 1 Al at 2.72, 1 Al at 2.75 Å", "place": "in the place of the atom that it pushed out", "adatom's_Bader_charge_e": -3.31, "adatom's_Hirshfeld_moment_muB": 0.0, "change_in_the_work_function_eV": 0.14, "atoms_around_the_adatom_A": "Rh 0.00 0.00 0.00; Al -0.04 0.11 -2.45; Al -1.40 -1.93 -0.86; Al 0.91 -1.79 1.58; Al 1.37 2.03 -0.81; Al 1.37 -1.90 -1.10; Al -1.39 2.05 -0.83; Al 2.68 -0.03 0.43; Al -2.69 0.06 0.39; Al 2.82 0.11 -2.43; Al -2.87 0.09 -2.42; Al -0.10 -3.98 0.51; Al -0.03 4.13 0.41"}, "other site 1": {"energy_over_the_lowest_site_eV": 0.014, "place": "a hollow of the trough", "nearest_neighbours_A": "1 Al at 2.35, 4 Al at 2.47", "height_over_the_clean_slab's_outermost_atom_A": 0.86, "most_displaced_atom_of_the_slab": "Al, by 0.20 Å", "adatom's_Bader_charge_e": -2.85, "adatom's_Hirshfeld_moment_muB": 0.0, "change_in_the_work_function_eV": 0.09, "atoms_around_the_adatom_A": "Rh 0.00 0.00 0.00; Al 0.00 0.00 -2.34; Al 1.46 -1.84 -0.75; Al 1.46 1.84 -0.75; Al -1.46 1.84 -0.75; Al -1.46 -1.85 -0.75; Al 2.88 0.00 -2.27; Al -2.88 0.00 -2.26"}}, "in_the_other_searches": {"PBEsol": {"lowest site": {"place": "0.5 Å from a hollow of the trough", "nearest_neighbours_A": "1 Al at 2.31, 2 Al at 2.45, 2 Al at 2.55, 1 Al at 2.66", "size_of_the_adatom's_moment_muB": 0.0}, "saddle of the easiest hop": {"place": "a long bridge, in the trough", "nearest_neighbours_A": "2 Al at 2.37, 2 Al at 2.38", "size_of_the_adatom's_moment_muB": 0.0}}}, "clean_surface": {"work_function_eV": {"r²SCAN+rVV10": 4.03, "PBEsol": 4.01, "RPBE": 3.91}}, "free_atom": {"moment_muB": {"r²SCAN+rVV10": 3.0, "PBEsol": 3.0, "RPBE": 3.0}}, "notes_on_the_results": {"doubts": ["The search met a structure in which the atom has gone beneath the surface, or displaced or reacted with its atoms, and which is 0.62 eV lower in r²SCAN+rVV10 and 0.52 eV lower in PBEsol. So any barriers are those of a metastable adatom. In r²SCAN+rVV10 that structure is the exchange's end."]}, "run_times": ["r²SCAN+rVV10 relaxation of a bulk metal in the DFT code (1 atoms): 7 s on 8 vCPUs (AMD EPYC).", "r²SCAN+rVV10 relaxation of a clean slab (84 atoms): 137 s on 16 vCPUs (AMD EPYC).", "search for sites and paths on the learned potential PET-MAD-S v1.6.0 (85 atoms): 530 s on 8 vCPUs (Intel Xeon).", "r²SCAN+rVV10 single points that steer the search in the DFT code, 5 runs (85 atoms): 13 to 19 s each on one H100.", "search for sites and paths on the learned potential PET-MAD-S v1.6.0, corrected to the DFT points so far, 6 runs (85 atoms): 441 to 1,067 s each on 8 vCPUs (AMD EPYC, Intel Xeon).", "r²SCAN+rVV10 points that settle a minimum, and its search for lower states, in the DFT code, 3 runs (85 atoms): 27 to 37 s each on one H100.", "r²SCAN+rVV10 points that settle a saddle, and its search for lower states, in the DFT code, 3 runs (85 atoms): 30 to 34 s each on one H100.", "r²SCAN+rVV10 single point of a clean slab, with the search for lower states, in the DFT code (84 atoms): 140 s on 16 vCPUs (AMD EPYC).", "r²SCAN+rVV10 states of a free atom in the DFT code (1 atoms): 35 s on 8 vCPUs (AMD EPYC).", "r²SCAN+rVV10 single points for the adatom's vibrations in the DFT code, 2 runs (85 atoms): 17 to 23 s each on one H100.", "PBEsol relaxation of a bulk metal in the DFT code (1 atoms): 5 s on 8 vCPUs (AMD EPYC).", "PBEsol relaxation of a clean slab, 2 runs (84 atoms): 12 to 55 s each on 16 vCPUs (AMD EPYC).", "PBEsol single point of a clean slab, with the search for lower states, in the DFT code (84 atoms): 99 s on 16 vCPUs (AMD EPYC).", "PBEsol states of a free atom in the DFT code (1 atoms): 15 s on 8 vCPUs (AMD EPYC).", "PBEsol points that settle a minimum, and its search for lower states, in the DFT code, 3 runs (85 atoms): 22 to 28 s each on one H100.", "PBEsol points that settle a saddle, and its search for lower states, in the DFT code, 5 runs (85 atoms): 30 to 68 s each on one H100.", "PBEsol single points that steer the search in the DFT code (85 atoms): 12 s on one H100.", "RPBE relaxation of a bulk metal in the DFT code (1 atoms): 6 s on 8 vCPUs (AMD EPYC).", "RPBE relaxation of a clean slab, 2 runs (84 atoms): 13 to 66 s each on 16 vCPUs (AMD EPYC).", "RPBE single point of a clean slab, with the search for lower states, in the DFT code (84 atoms): 122 s on 16 vCPUs (AMD EPYC).", "RPBE states of a free atom in the DFT code (1 atoms): 13 s on 8 vCPUs (AMD EPYC).", "RPBE points that settle a minimum, and its search for lower states, in the DFT code, 2 runs (85 atoms): 26 to 27 s each on one H100.", "RPBE points that settle a saddle, and its search for lower states, in the DFT code, 3 runs (85 atoms): 31 to 45 s each on one H100."]}